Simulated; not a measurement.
{"material": "Ta(110) on ZrSi₂(001) (C49 structure)", "family": "metal films on ceramics with which they would react", "design": {"metal": "Ta(110)", "substrate": "ZrSi2(001)"}, "interface": "Ta(110) on ZrSi₂(001) (C49 structure)", "metal_structure": "bcc", "model": "A clean film on a clean face, at 0 K. It is strained to a common cell with at least six of its atoms to a layer, and never to a smaller one or a multiple of that, even where the two lattices match, so it usually meets the face at many different sites. The work of adhesion is the work to part them, or twice the metal's surface energy if that is less. The contact angle follows from it by the Young–Dupré equation.", "method": "r²SCAN+rVV10 with PAW at 450 eV, in the DFT code. The learned potential PET-MAD searched for the face's reconstruction and the film's placing, and DFT relaxed the lowest that it found, with the ceramic's lower half held and the film's outer layers rigid. There is no dipole correction. Each material's crystal and surface energy, and an insulator's band edges, were calculated once beforehand, and aren't among this design's timed runs.", "check_against_measurements": {"summary": "This method failed its check. On 45 pairs that would react, changes in the work of adhesion were 1.3 J/m² from those of liquid drops, mostly read at second hand, where 0.45 was allowed and predicting none gives 0.94. Under half of the large changes had the right sign. The drops' works were divided by 0.78, for temperature. A real drop lies on the products of its reaction, while this film lies on the unreacted crystal. The angle was not scored, and the height and any barrier are unchecked.", "properties": {}}, "work_of_adhesion_J_per_m2": 3.71, "work_to_part_J_per_m2": 3.71, "work_to_part_before_sides_relax_J_per_m2": 4.25, "work_to_part_by_PET_MAD_J_per_m2": 3.47, "given_back_as_sides_relax_J_per_m2": {"film": 0.38, "ceramic": 0.15}, "contact_angle_degrees": 73, "metal_surface_energy_J_per_m2": 2.86, "ceramic_surface_energy_mean_of_both_faces_J_per_m2": 1.75, "first_layer_above_highest_ceramic_atom_angstrom": 2.15, "first_layer_to_nearest_ceramic_atom": {"Ta–Zr": {"least_angstrom": 2.76, "mean_angstrom": 3.31, "film_atoms": 11, "film_atoms_near_the_least": 3, "near_means_within_angstrom": 0.35}, "Ta–Si": {"least_angstrom": 2.48, "mean_angstrom": 2.74, "film_atoms": 11, "film_atoms_near_the_least": 10, "near_means_within_angstrom": 0.35}}, "in_the_top_angstrom_of_a_cell_of_the_bare_face": "2 Si and 1 Zr", "area_angstrom2": 81.8, "film_principal_strains": [0.0255, -0.0552], "angle_as_laid_between_film_shortest_in_plane_bond_and_face_shortest_repeat_degrees": 13.3, "k_mesh": [4, 3, 1], "crystals": ["ZrSi₂ is indexed in Cmcm, with a = 3.685 Å, b = 14.809 Å, c = 3.661 Å, as DFT relaxed it. It started from the Crystallography Open Database's entry 1532424, which PET-MAD relaxed first."], "structure_relaxed_by_PET_MAD": {"cell_angstrom": [[-6.74, 3.576, 0.0], [-2.669, -10.727, 0.0], [0.0, 0.0, 29.749]], "elements": ["Zr", "Zr", "Zr", "Si", "Si", "Si", "Si", "Si", "Si", "Zr", "Zr", "Zr", "Si", "Si", "Si", "Si", "Si", "Si", "Zr", "Zr", "Zr", "Si", "Si", "Si", "Si", "Si", "Si", "Zr", "Zr", "Zr", "Si", "Si", "Si", "Si", "Si", "Si", "Zr", "Zr", "Zr", "Si", "Si", "Si", "Si", "Si", "Si", "Zr", "Zr", "Zr", "Si", "Si", "Si", "Si", "Si", "Si", "Ta", "Ta", "Ta", "Ta", "Ta", "Ta", "Ta", "Ta", "Ta", "Ta", "Ta", "Ta", "Ta", "Ta", "Ta", "Ta", "Ta", "Ta", "Ta", "Ta", "Ta", "Ta", "Ta", "Ta", "Ta", "Ta", "Ta", "Ta", "Ta", "Ta", "Ta", "Ta", "Ta", "Ta", "Ta", "Ta", "Ta", "Ta", "Ta", "Ta", "Ta", "Ta", "Ta", "Ta"], "positions_angstrom": [[-3.269, -6.781, 5.695], [-2.379, -3.205, 5.695], [-1.49, 0.37, 5.695], [-8.448, -5.492, 5.5], [-7.558, -1.917, 5.5], [-6.668, 1.659, 5.5], [-4.872, -4.483, 5.736], [-3.983, -0.908, 5.736], [-5.762, -8.059, 5.736], [-7.052, -3.941, 7.399], [-6.163, -0.365, 7.399], [-7.942, -7.516, 7.399], [-2.073, -5.18, 7.464], [-1.183, -1.604, 7.464], [-2.962, -8.755, 7.464], [-5.376, -6.256, 7.385], [-4.486, -2.681, 7.385], [-3.597, 0.895, 7.385], [-3.298, -6.773, 9.293], [-2.408, -3.198, 9.293], [-1.518, 0.378, 9.293], [-8.217, -5.549, 9.293], [-7.328, -1.974, 9.293], [-6.438, 1.602, 9.293], [-4.923, -4.47, 9.293], [-4.033, -0.895, 9.293], [-5.813, -8.046, 9.293], [-6.994, -3.946, 11.154], [-6.13, -0.368, 11.124], [-7.893, -7.536, 11.117], [-2.103, -5.16, 11.144], [-1.255, -1.594, 11.114], [-2.958, -8.762, 11.119], [-5.352, -6.247, 11.117], [-4.479, -2.672, 11.116], [-3.598, 0.893, 11.098], [-3.243, -6.833, 12.95], [-2.447, -3.16, 13.015], [-1.502, 0.402, 12.929], [-8.207, -5.586, 12.968], [-7.388, -1.94, 12.998], [-6.577, 1.656, 12.954], [-4.912, -4.484, 13.031], [-4.081, -0.869, 13.0], [-5.786, -8.058, 12.944], [-7.017, -3.957, 14.791], [-6.231, -0.24, 14.725], [-7.86, -7.616, 14.701], [-2.175, -5.247, 14.884], [-1.194, -1.427, 14.944], [-2.777, -8.922, 14.936], [-5.211, -6.267, 14.751], [-4.589, -2.55, 14.889], [-3.533, 0.865, 14.698], [-12.563, -3.283, 17.136], [-9.831, -3.545, 16.766], [-13.852, -0.385, 17.544], [-13.765, -5.956, 17.116], [-11.136, -6.353, 16.77], [-15.216, -2.863, 17.235], [-15.037, -8.67, 17.214], [-12.37, -8.967, 16.984], [-9.66, -9.195, 17.225], [-11.112, -0.769, 16.971], [-10.967, -11.789, 17.218], [-13.111, -1.915, 19.596], [-10.425, -2.214, 19.417], [-7.725, -2.477, 19.628], [-14.459, -4.486, 19.532], [-11.778, -4.843, 19.414], [-9.102, -5.083, 19.51], [-15.766, -7.078, 19.558], [-13.086, -7.432, 19.457], [-10.417, -7.694, 19.467], [-14.409, -10.037, 19.518], [-11.729, -10.305, 19.505], [-12.437, -3.341, 21.919], [-9.744, -3.666, 21.919], [-13.79, -0.416, 21.919], [-13.778, -5.942, 21.919], [-11.084, -6.267, 21.919], [-15.131, -3.016, 21.919], [-15.118, -8.542, 21.919], [-12.425, -8.867, 21.919], [-9.731, -9.192, 21.919], [-11.097, -0.741, 21.919], [-11.072, -11.792, 21.919], [-13.114, -1.878, 24.25], [-10.42, -2.204, 24.25], [-7.726, -2.529, 24.25], [-14.454, -4.479, 24.25], [-11.761, -4.804, 24.25], [-9.067, -5.129, 24.25], [-15.795, -7.079, 24.25], [-13.101, -7.404, 24.25], [-10.408, -7.729, 24.25], [-14.442, -10.005, 24.25], [-11.748, -10.33, 24.25]]}, "structure_relaxed_by_DFT": {"cell_angstrom": [[-6.74, 3.576, 0.0], [-2.669, -10.727, 0.0], [0.0, 0.0, 29.749]], "elements": ["Zr", "Zr", "Zr", "Si", "Si", "Si", "Si", "Si", "Si", "Zr", "Zr", "Zr", "Si", "Si", "Si", "Si", "Si", "Si", "Zr", "Zr", "Zr", "Si", "Si", "Si", "Si", "Si", "Si", "Zr", "Zr", "Zr", "Si", "Si", "Si", "Si", "Si", "Si", "Zr", "Zr", "Zr", "Si", "Si", "Si", "Si", "Si", "Si", "Zr", "Zr", "Zr", "Si", "Si", "Si", "Si", "Si", "Si", "Ta", "Ta", "Ta", "Ta", "Ta", "Ta", "Ta", "Ta", "Ta", "Ta", "Ta", "Ta", "Ta", "Ta", "Ta", "Ta", "Ta", "Ta", "Ta", "Ta", "Ta", "Ta", "Ta", "Ta", "Ta", "Ta", "Ta", "Ta", "Ta", "Ta", "Ta", "Ta", "Ta", "Ta", "Ta", "Ta", "Ta", "Ta", "Ta", "Ta", "Ta", "Ta", "Ta", "Ta"], "positions_angstrom": [[-3.269, -6.781, 5.695], [-2.379, -3.205, 5.695], [-1.49, 0.37, 5.695], [-8.448, -5.492, 5.5], [-7.558, -1.917, 5.5], [-6.668, 1.659, 5.5], [-4.872, -4.483, 5.736], [-3.983, -0.908, 5.736], [-5.762, -8.059, 5.736], [-7.052, -3.941, 7.399], [-6.163, -0.365, 7.399], [-7.942, -7.516, 7.399], [-2.073, -5.18, 7.464], [-1.183, -1.604, 7.464], [-2.962, -8.755, 7.464], [-5.376, -6.256, 7.385], [-4.486, -2.681, 7.385], [-3.597, 0.895, 7.385], [-3.298, -6.773, 9.293], [-2.408, -3.198, 9.293], [-1.518, 0.378, 9.293], [-8.217, -5.549, 9.293], [-7.328, -1.974, 9.293], [-6.438, 1.602, 9.293], [-4.923, -4.47, 9.293], [-4.033, -0.895, 9.293], [-5.813, -8.046, 9.293], [-7.002, -3.947, 11.14], [-6.14, -0.372, 11.125], [-7.905, -7.527, 11.114], [-2.087, -5.17, 11.14], [-1.241, -1.603, 11.119], [-2.963, -8.76, 11.111], [-5.36, -6.253, 11.11], [-4.478, -2.671, 11.118], [-3.6, 0.9, 11.104], [-3.24, -6.83, 12.946], [-2.433, -3.184, 13.039], [-1.483, 0.399, 12.935], [-8.226, -5.569, 12.964], [-7.367, -1.962, 12.994], [-6.564, 1.645, 12.95], [-4.908, -4.482, 13.034], [-4.061, -0.865, 13.003], [-5.78, -8.063, 12.959], [-7.002, -3.985, 14.793], [-6.214, -0.246, 14.717], [-7.884, -7.605, 14.695], [-2.123, -5.306, 14.864], [-1.16, -1.457, 14.939], [-2.767, -8.904, 14.938], [-5.234, -6.268, 14.731], [-4.599, -2.563, 14.868], [-3.535, 0.892, 14.706], [-12.581, -3.287, 17.123], [-9.899, -3.514, 16.728], [-13.908, -0.345, 17.551], [-13.752, -5.959, 17.135], [-11.133, -6.387, 16.742], [-15.208, -2.841, 17.232], [-15.059, -8.639, 17.213], [-12.366, -9.002, 16.928], [-9.631, -9.152, 17.246], [-11.141, -0.75, 16.952], [-11.012, -11.736, 17.174], [-13.092, -1.906, 19.585], [-10.416, -2.22, 19.384], [-7.72, -2.43, 19.605], [-14.439, -4.475, 19.554], [-11.769, -4.838, 19.392], [-9.105, -5.072, 19.493], [-15.744, -7.058, 19.568], [-13.066, -7.423, 19.449], [-10.409, -7.697, 19.472], [-14.396, -10.022, 19.484], [-11.724, -10.303, 19.48], [-12.424, -3.33, 21.871], [-9.73, -3.655, 21.871], [-13.776, -0.405, 21.871], [-13.764, -5.931, 21.871], [-11.07, -6.256, 21.871], [-15.117, -3.005, 21.871], [-15.105, -8.531, 21.871], [-12.411, -8.856, 21.871], [-9.717, -9.181, 21.871], [-11.083, -0.73, 21.871], [-11.058, -11.782, 21.871], [-13.1, -1.868, 24.201], [-10.406, -2.192, 24.201], [-7.713, -2.518, 24.201], [-14.441, -4.468, 24.201], [-11.747, -4.793, 24.201], [-9.053, -5.118, 24.201], [-15.781, -7.068, 24.201], [-13.088, -7.393, 24.201], [-10.394, -7.718, 24.201], [-14.428, -9.994, 24.201], [-11.734, -10.319, 24.201]]}, "notes_on_the_results": {"warnings": ["The ceramic itself would cleave for less than the work of adhesion, at 3.51 J/m².", "By PET-MAD's energies of known phases, these two would react, by 0.38 eV an atom. This is their contact before any new phase has grown."]}, "run_times": ["search of a film's placings with PET-MAD (98 atoms): 71 s on 16 vCPUs (AMD EPYC).", "r²SCAN+rVV10 relaxation of a slab, 5 runs (44 to 98 atoms): 74 to 306 s each on 16 vCPUs (Intel Xeon)."]}